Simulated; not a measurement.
{"formula": "In6Ga7", "space_group": "R-3m", "property": "plasma frequency and Fermi velocity", "method": {"name": "r²SCAN", "program": "The DFT code and BoltzTraP2 26.3.1", "known_error": "In our tests on 28 metals, its plasma frequencies missed the measured ones by 13% in the median and were mostly too high, most of all in the magnets Fe and FeSn, at 1.7 and 2.6 times the measured."}, "notes": ["BoltzTraP2 interpolated the bands from 12546 irreducible k-points. The sums over the Fermi surface are at 300 K, without spin–orbit coupling. The plasma frequency is Drude's, unscreened. All electrons are taken to have one mean free path λ, which isn't calculated. Correlations that make electrons heavier are left out."], "structure": {"cell": {"a": 5.667, "c": 30.828}, "sites": [["In", "6c", 0, 0, 0.1653], ["In", "6c", 0, 0, 0.3431], ["In", "6c", 0, 0, 0.4501], ["Ga", "3a", 0, 0, 0], ["Ga", "18h", 0.1661, 0.8339, 0.7438]], "relaxed_in": "r²SCAN", "starting_structure": "a calculated one from the Alexandria database"}, "values": {"plasma_frequency_eV": 8.54, "rms_fermi_velocity_1e5_m_per_s": 12.1, "resistivity_times_mean_free_path_1e-16_ohm_m2": 8.47, "lowest_plasma_frequency_eV": 7.98, "highest_plasma_frequency_eV": 8.81, "resistivity_times_mean_free_path_along_best_axis_1e-16_ohm_m2": 8.05, "resistivity_times_mean_free_path_along_worst_axis_1e-16_ohm_m2": 9.43}, "ground_state": {"method": "r²SCAN", "program": "dft", "energy_above_hull_meV_per_atom": 96, "magnetic_order": "none"}, "notes_on_the_results": {"notes": ["The plasma frequency is 8.81 eV in the ab plane and 7.98 along c, with a root mean square of 8.54. On their own k-mesh, these sums have 0.42 states per eV and atom at the Fermi level.", "The resistivity times λ is 8.05 × 10⁻¹⁶ Ω m² in the ab plane and 9.43 along c, with a harmonic mean of 8.47."]}, "run_times": {"this_property": ["r²SCAN single point with band energies, 21 runs (13 atoms, 196 k-points): from 10 s (bands at 35 k-points) to 89 s (bands at 1,792 k-points) on 16 vCPUs (AMD EPYC), summing to 18 min.", "BoltzTraP2, band interpolation and Boltzmann transport, 5 runs (13 atoms): from 11 s (9 bands, 35 irreducible k-points) to 28 s (10 bands, 1,513 irreducible k-points) on 4 vCPUs (AMD EPYC), summing to 96 s.", "BoltzTraP2, band interpolation and Boltzmann transport, 2 runs (13 atoms, 10 bands): 98 s (4,336 irreducible k-points) and 13 min (12,546 irreducible k-points) on 32 vCPUs (AMD EPYC).", "Together these used 13 vCPU-hours."]}}